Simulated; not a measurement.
{"formula": "La3Mg2Sb3O14", "space_group": "R-3m", "property": "surface energy and band edges", "of": {"face": "(2 1 -3 1)", "terminations": ["O, with La2MgSbO4 at 0.27 Å beneath it as cut", "O, with O at 0.09 Å, O at 0.22 Å and O at 0.57 Å beneath it as cut"]}, "method": {"name": "r²SCAN on a slab", "program": "dft"}, "notes": ["The cut parts a slightly buckled plane of atoms, and a face that ends in the whole plane can have very different values.", "The cut breaks 8.4 La–O (2.38 to 2.63 Å), 5.1 Sb–O (2.01 Å) and 2.5 Mg–O (2.12 Å) bonds per nm², besides 3.4 Mg–O (2.63 Å) contacts, for the two new faces together.", "The slab's two sides differ, so its energy and stress are their means, and any pair of numbers is in the order of the terminations.", "The slab is bare and stoichiometric. A learned potential (PET-OMat) chose its cut.", "The values leave out spin–orbit coupling.", "The remaining notes are on the crystal's structure and ground state.", "The gap in r²SCAN is typically 20 to 30% too narrow, by our tests."], "caution": "Some of these results are doubtful; see the notes after them.", "structure": {"cell": {"a": 7.497, "c": 17.744}, "sites": [["La", "9d", 0.5, 0, 0.5], ["Mg", "3a", 0, 0, 0], ["Mg", "3b", 0, 0, 0.5], ["Sb", "9e", 0.5, 0, 0], ["O", "6c", 0, 0, 0.111], ["O", "18h", 0.1327, 0.8673, 0.687], ["O", "18h", 0.1422, 0.8578, 0.4413]], "relaxed_in": "r²SCAN", "starting_structure": "a calculated one from the Open Quantum Materials Database", "slab": {"atoms": 176, "thickness_A": 19.4, "surface_cell": {"a": 7.33, "b": 16.46, "gamma": 79.0}}}, "values": {"mean_surface_energy_J_per_m2": null, "ionisation_energy_eV": null, "electron_affinity_eV": null}, "ground_state": {"method": "r²SCAN", "program": "dft", "energy_above_hull_meV_per_atom": 7, "magnetic_order": "none"}, "notes_on_the_results": {"notes": ["As cut, the slab has an electric field inside, from a polar cut or from charge that passes between its sides, and it wasn't relaxed. Another termination of this face needn't have one. Such a field tilts a slab's levels, and makes its energy depend on its thickness. So its figures are unreliable, and none is given as a value.", "The remaining notes are on the crystal's structure and ground state.", "The crystal lies 7 meV per atom above another structure of this formula, one from our own calculations in space group Cm."], "on_the_method": {"known_error": "None applies, since it gives no value."}}, "run_times": {"this_property": ["The learned potential PET-OMat, first guess at the structure, which DFT may not use (22 atoms): 9 s on 4 vCPUs (AMD EPYC).", "The learned potential PET-OMat, screening and relaxations of candidate slabs, 6 runs (at most 128 atoms): from 2.3 min (1 face) to 18 min (12 faces) on 16 vCPUs (AMD EPYC), summing to 39 min.", "r²SCAN single point, 28 runs: from 7 s (44 atoms, 24 k-points) to 19 min (176 atoms, 32 k-points, cell with vacuum) on 16 vCPUs, summing to 2.4 h.", "r²SCAN single point, 4 runs (22 atoms): from 34 s (42 k-points) to 57 s (60 k-points) on 4 vCPUs (Intel Xeon), summing to 2.7 min.", "r²SCAN single point, 2 runs (176 atoms, 30 k-points, cell with vacuum): 5.0 to 11 min each on 32 vCPUs.", "r²SCAN relaxation in a fixed cell, 3 runs (cell with vacuum): from 3.5 min (110 atoms, 3 k-points, 18 steps) to 11 min (176 atoms, 15 k-points, 8 steps) on 16 vCPUs, summing to 18 min.", "r²SCAN single point with band energies (22 atoms, 3×3×3 k-mesh, bands at 1 k-point): 15 s on 4 vCPUs (Intel Xeon).", "HSE06 single point with band energies (22 atoms, 3×3×3 k-mesh, bands at 1 k-point): 19 s on 16 vCPUs (AMD EPYC).", "Together these used 62 vCPU-hours.", "These runs were for 10 cuts of its faces together."]}}